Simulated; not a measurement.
{"formula": "TaNb4Se2S2", "space_group": "C2/m", "property": "optical response and colour of a metal", "method": {"name": "r²SCAN", "program": "dft", "known_error": "In our tests on 21 metals, its reflectance near 633 nm missed the measured one by 4 percentage points in the median, but by 19 to 28 in copper, TiN and AuAl₂, and in an earlier test by 38 in VN."}, "notes": ["The spectrum is that of independent particles, without local fields or spin–orbit coupling. The free electrons' damping isn't calculated, but taken as 0.1 eV. The transitions between bands are smeared by 0.1 eV, and their lifetimes, which would smooth peaks and dips, are left out.", "A reflectance is a flat surface's at normal incidence, and the colour is that of its mirror reflection in daylight. They and ε are means over polarisations. The film is free-standing and has that mean ε, and the sunlight is AM1.5G. The sphere is far smaller than the wavelength, and a value for a range is a mean over photon energy.", "The lowest plasmon is taken as the first energy at which ε₁ rises through zero with an ε₂ under 2, or under 5 if that zero is sharp. The strongest peak of energy loss can lie far higher. Over 8 eV ε₁ often grazes zero, so the plasmon can be many eV wide, and another zero could have counted. Its energy hasn't been tested against measurement."], "structure": {"cell": {"a": 13.739, "b": 3.383, "c": 9.54, "beta": 133}, "sites": [["Ta", "2a", 0, 0, 0], ["Nb", "4i", 0.3052, 0, 0.6811], ["Nb", "4i", 0.3732, 0, 0.0757], ["Se", "4i", 0.0569, 0, 0.3505], ["S", "4i", 0.2635, 0, 0.2009]], "relaxed_in": "r²SCAN", "starting_structure": "a calculated one, made by putting other elements into a structure from the Materials Project or the Crystallography Open Database and relaxing it with the learned potential PET-OMat"}, "values": {"unscreened_plasma_energy_of_free_electrons_eV": 3.25, "least_unscreened_plasma_energy_over_polarisations_eV": 2.76, "polarisation_of_plasmon_and_onset": "in the direction in which the crystal conducts best", "lowest_plasmon_eV": 22.01, "interband_onset_eV": null, "reflectance_percent": {"450 nm": 48, "550 nm": 51, "633 nm": 52, "650 nm": 52}, "permittivity_at_633_nm": {"ε1": 2.3, "ε2": 20}, "interband_ε2": {"0.5 eV": 71, "0.75 eV": 50, "1 eV": 35, "1.25 eV": 23, "1.5 eV": 18, "2 eV": 20, "3 eV": 14, "5 eV": 8.2}, "colour_CIELAB": {"L*": 77, "a*": 0, "b*": 3, "C*": 3}, "sunlight_absorbed_by_an_opaque_piece_percent": 44, "daylight_through_a_10_nm_film_percent": 24, "width_of_hyperbolic_range_eV": 0.0, "absorption_of_a_small_sphere_in_water_um2_per_um3": {"400 to 700 nm": 15, "700 to 1350 nm": 5.9}, "mean_interband_ε2_from_800_to_2500_nm": 37}, "ground_state": {"method": "r²SCAN", "program": "dft", "energy_above_hull_meV_per_atom": 40, "magnetic_order": "none"}, "notes_on_the_results": {"notes": ["The free electrons' plasma energy is 3.25 eV (4.0 along b, 2.9 at 15° from a and 2.8 at 58° from c). The plasmon is given for light polarised in the direction in which the crystal conducts best. That polarisation's ε₁ first rises through zero at 1.57 eV, but with an ε₂ of 17 that is too damped to count as a plasmon. The lowest zero that is sharp, or has little loss, is the plasmon at 22.01 eV.", "For light polarised in the direction in which the crystal conducts best, the ε₂ of the transitions between bands is already over 1 at 0.3 eV, the lowest energy that is looked at, so no onset is given. A clear window, in which it stays under 1 just above the plasmon, is looked for only where the plasmon lies under 5 eV.", "At 633 nm, by axis, ε is −0.54 + 22i at 3° from c, 2.3 + 17i along b and 5.3 + 22i nearly perpendicular to the bc plane. Depending on the polarisation, the reflectance runs from 49 to 55%, a contrast of 6 points.", "The absorption of a small sphere of it in water has no strong, clear peak between 0.5 and 5 eV, but rises to 41 μm² per μm³ by 5 eV. The sphere's plasmon needs ε₁ near −3.5 and a small ε₂.", "From 2.36 eV to 4.50 eV, ε₁ is negative for one polarisation and positive for another, and that is the widest of several such stretches. But to count as hyperbolic it has to be larger in size than ε₂ in both, and no such range is 0.05 eV wide. Within that stretch it comes nearest at 2.82 eV, where ε is −2.2 + 14i along b and 2.4 + 15i perpendicular to the bc plane."]}, "run_times": {"this_property": ["r²SCAN single point with independent-particle optics (9 atoms, 375 k-points, 129 bands, k·p interpolation between the k-points): 2.4 min on 4 vCPUs (AMD EPYC)."]}}